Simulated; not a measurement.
{"formula": "C4H12Cl2CoN20", "space_group": "P4nc", "property": "band gap", "method": {"name": "HSE06, without phonons or spin–orbit coupling", "program": "dft", "known_error": "In our tests on 44 magnetic insulators of 3d metals, HSE06 missed the measured gap, mostly an edge of absorption, by 0.7 eV on average, and was usually too wide."}, "notes": ["Whether the gap is direct is judged in the zone of the magnetic cell, which is twice as large as the crystal's primitive cell and folds its bands.", "Excitations within a partly filled d shell can absorb light far below this gap.", "The remaining notes are on the crystal's structure and ground state.", "r²SCAN+rVV10 can choose the wrong magnetic order, or give one to a crystal that really has none."], "caution": "The crystal's structure or ground state is in some doubt; see the notes after the results.", "values": {"band_gap_eV": 4.61, "gap_type": "indirect", "least_direct_gap_eV": 4.64}, "structure": {"cell": {"a": 9.345, "c": 8.552}, "sites": [["Co", "2a", 0, 0, -0.0047], ["C", "8c", 0.2194, 0.2246, 0.0652], ["N", "8c", 0.0638, 0.2857, 0.8885], ["N", "8c", 0.1087, 0.3502, 0.3996], ["N", "8c", 0.1024, 0.179, 0.9884], ["N", "8c", 0.144, 0.253, 0.5094], ["N", "8c", 0.1547, 0.7023, 0.1705], ["H", "8c", 0.0671, 0.7451, 0.2219], ["H", "8c", 0.0779, 0.1702, 0.5398], ["H", "8c", 0.1205, 0.7034, 0.7279], ["Cl", "2a", 0, 0, 0.2906], ["Cl", "2a", 0, 0, 0.6884]], "relaxed_in": "r²SCAN+rVV10", "starting_structure": "a measured one from the Crystallography Open Database"}, "ground_state": {"method": "r²SCAN+rVV10", "program": "dft", "energy_above_hull_meV_per_atom": 201, "band_gap_eV": 2.18, "magnetic_order": "antiferromagnetic"}, "notes_on_the_results": {"notes": ["The remaining notes are on the crystal's structure and ground state.", "Its volume ends 6% smaller than in the measured structure from which it began. The calculation leaves out thermal and zero-point expansion.", "An atom of Co has a shortest bond of 1.93 Å, against 2.13 in the starting structure. So it may have ended in a lower spin state than the real crystal's, and then the structure, moments and gap aren't the real one's."]}, "run_times": {"this_property": ["HSE06 single point with band energies (156 atoms, 4 k-points, bands at 1 k-point, spin-polarised): 2.6 min on 32 vCPUs (Intel Xeon)."]}}